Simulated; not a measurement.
{"step": "CH3C* → CH2C* + H*", "face": "Mo₅Si₃(110)", "about": "Part of a network of reactions for the thermal atomic layer deposition of Mo5Si3 on itself. The slab was cut from the crystal at rev-vdW-DF2's lattice (a = 9.661, c = 4.905 Å), and is 6.8 Å thick, with its lowest 39% of atoms held and Si outermost. In rev-vdW-DF2 it had the lowest surface energy of 18 endings of 3 low-index faces that aren't polar, each in its smallest cell, at chemical potentials midway between those of the film's equilibria with its two neighbouring solids. In rev-vdW-DF2's tests of this slab with Cl, CO and an adatom, a finer k-mesh than the energies' moved an energy of adsorption by up to 0.01 eV (0.7%), a wider cell (where the site was the same) by 0.010 eV (0.5%), and more held layers by 0.11 eV (5.8%), where the percentages are of those energies' mean size.", "method": "Plane-wave PAW DFT in our DFT code. rev-vdW-DF2 made the structures and vibrations, from starts that learned potentials proposed, and r²SCAN+rVV10, optB88-vdW and RPBE are single points on those structures. optB88-vdW is close kin to rev-vdW-DF2, so their agreement shows little, and RPBE has no dispersion, so it binds large fragments too weakly. A star marks what is adsorbed. Each fragment is alone in its cell on a clean face, where a film that grows is crowded and rough. Energies are electronic, with no zero-point energy unless they say so. The slab is Mo30Si24, with its lowest 21 atoms held, in a cell of 1.01 nm² by 22.5 Å, with a dipole correction. Its k-mesh is 2×2 shifted for structures and 3×3 for energies, which are extrapolated from a Gaussian smearing of 0.2 eV. Each energy had a search for lower electronic states. rev-vdW-DF2's also tested for a magnet, and the other methods have spin only where it found one. Wavenumbers are with the slab held still, so by the reduced mass the stretch of a bond to one of its atoms is too low, by up to about half where that atom is much the lighter. Reactants and products are each at their lowest found, and apart, from runs that aren't among those timed here. Atoms count as bonded within 1.22 times the sum of their covalent radii plus 0.1 Å, and hollows of different stacking aren't told apart.", "search": "The learned potential PET-MAD began 18 scans and 40 guesses with the bonds half made, and refined the lowest, which it also tried at 24 other places. Another learned potential climbed from 32 copies of the lowest tops. DFT tried 2 of the lowest paths, and a lower one may exist. Moves between sites and conformers are taken to be faster than the step. One calculator jumped between all these structures, which is the likely cause of any warning on its trajectory's energy.", "known_errors": ["Against 15 barriers of small molecules on Ru, Rh, Ir and NiAl, derived from measurements (three are those of functionals that match molecular beams, one of them RPBE), the mean absolute error was 0.41 eV (46% of the mean size) in rev-vdW-DF2, 0.50 (55%) in r²SCAN+rVV10, 0.35 (39%) in optB88-vdW and 0.16 (18%) in RPBE. On average rev-vdW-DF2 put the 7 from the gas 0.56 eV (77%) too low, the 5 splittings on the surface 0.29 eV (31%) too low and the 3 recombinations 0.28 eV (22%) too high. In rev-vdW-DF2, 29 differences between them of over 0.2 eV (0.87 on average) were 58% off, and 86% had the right sign. So rev-vdW-DF2 missed our pass mark (0.2 eV and 25%, with differences under 50% off and 85% right in sign). RPBE met it. Trends between faces are barely tested. No measured case had a halogen, a precursor or a large ligand, or was on Mo or a silicide.", "A random 162 steps were searched again on PET-MAD alone, about three times as hard and from another seed. In rev-vdW-DF2 its top was over 0.1 eV lower (about 14% of a typical barrier) in 24, and that much higher in 11. Only 10 of the lower ones were converged saddles that lead to the products, and those were at most 0.5 eV lower.", "As a test of the program alone, VASP made r²SCAN+rVV10 single points on the same structures for 1099 steps of smaller fragments without spin. Its barriers differed from our DFT code's by a mean 0.004 eV (0.6% of their mean size), and by at most 0.03."], "outcome": "The top is a saddle that was converged on DFT's forces, with a negative curvature along its mode. DFT relaxations from its two sides gave the structures before and after it. Those could stop at 0.05 eV/Å, so either may be a shelf and no true minimum.", "top_above_the_reactants_eV": {"rev-vdW-DF2": 0.57, "r²SCAN+rVV10": 0.52, "optB88-vdW": 0.62, "RPBE": 0.62, "range": "0.10 eV, 17% of their mean size (0.10 eV without RPBE)"}, "reaction_energy_eV": {"rev-vdW-DF2": 0.05, "r²SCAN+rVV10": -0.02, "optB88-vdW": 0.05, "RPBE": 0.09, "range": "0.11 eV, of values near zero (0.07 eV without RPBE)", "signs": "too near zero to tell"}, "rates": {"about": "By transition-state theory, at kT/h over the highest in free energy of the top and the two sides, with no tunnelling, diffusion or count of equivalent paths. Where two fragments meet, a constant is per site, and is to be multiplied by both coverages. The adsorbate's atoms vibrate harmonically on a rigid slab, with imaginary modes and those under 50 cm⁻¹ raised to that, which understates the entropy of what is loosely bound.", "°C": [200, 300, 400], "forward": {"rev-vdW-DF2_zero_point_change_to_the_top_eV": -0.11, "rev-vdW-DF2_prefactor_over_the_top_at_300_°C_per_s": "1.8e+12", "log10_rate_constant_per_s": {"rev-vdW-DF2": [7.3, 8.2, 8.8], "r²SCAN+rVV10": [7.9, 8.6, 9.2], "optB88-vdW": [6.7, 7.7, 8.4], "RPBE": [6.8, 7.8, 8.4], "range": [1.2, 0.9, 0.8], "range_without_RPBE": [1.2, 0.9, 0.8]}}, "backward": {"rev-vdW-DF2_zero_point_change_to_the_top_eV": -0.02, "rev-vdW-DF2_prefactor_over_the_top_at_300_°C_per_s": "7.7e+12", "log10_rate_constant_per_s": {"rev-vdW-DF2": [7.5, 8.4, 9.1], "r²SCAN+rVV10": [7.3, 8.3, 9.0], "optB88-vdW": [7.0, 8.0, 8.8], "RPBE": [7.4, 8.4, 9.1], "range": [0.5, 0.4, 0.3], "range_without_RPBE": [0.5, 0.4, 0.3]}}}, "in_rev-vdW-DF2": {"apart": {"CH3C*": "C to 2 Mo and 1 Si", "CH2C*": "C to 1 Mo and 2 Si; C to 1 Mo", "H*": "H to 2 Mo"}, "along_the_path": {"before": {"eV_against_the_top_on_the_structures_mesh": -0.09, "parting_C2–H4_Å": 1.2, "bonded": "C to 1 Mo and 2 Si; C to 1 Mo; H to 1 Mo"}, "top": {"eV_against_the_top_on_the_structures_mesh": 0.0, "parting_C2–H4_Å": 1.51, "bonded": "C to 1 Mo and 2 Si; C to 1 Mo; H to 1 Mo"}, "after": {"eV_against_the_top_on_the_structures_mesh": -0.13, "parting_C2–H4_Å": 2.02, "bonded": "C to 1 Mo and 2 Si; C to 1 Mo; H to 2 Mo"}}, "at_the_top": {"bonds_to_the_slab_Å": {"C1–Si(s)": [1.86, 1.86], "C1–Mo(s)": [2.24], "C2–Mo(s)": [2.39], "H4–Mo(s)": [1.82]}, "own_bonds_Å": {"C1–C2": 1.43, "C2–H3": 1.1, "C2–H5": 1.1}, "bader_charge_e": -1.71, "bader_charges_e": {"C1": -1.57, "C2": -0.09, "H3": 0.06, "H4": -0.16, "H5": 0.06}, "work_function_eV": {"clean": 4.92, "with_it": 4.52}, "d_band_centre_of_the_bonded_atoms_when_clean_eV": -0.32, "largest_move_of_a_slab_atom_Å": 0.17, "wavenumbers_cm-1": "786i 190 286 463 477 526 550 925 1076 1092 1229 1415 1641 2973 3049", "structure_Å": "C1 0.00 0.00 0.97; C2 -0.89 -0.96 1.54; H3 -1.80 -0.58 2.04; H4 -1.67 -1.80 0.56; H5 -0.45 -1.83 2.04; Mo(s) -0.89 -0.96 -0.85; Si(s) -0.33 1.55 0.01; Si(s) 1.57 -0.21 0.01"}}, "run_times": ["a search for a fragment's poses with the learned potential PET-MAD (59 atoms): 107 s on 16 vCPUs (AMD EPYC).", "a search for a step's saddles with the learned potential PET-MAD (59 atoms): 1,219 s on 16 vCPUs (Intel Xeon).", "rev-vdW-DF2 search for a saddle and its ends in our DFT code, with the learned potential PET-MAD choosing the steps (59 atoms): 286 s on 16 vCPUs (AMD EPYC).", "rev-vdW-DF2 relaxation of a slab in our DFT code (54 atoms): 20 s on 16 vCPUs (AMD EPYC).", "rev-vdW-DF2 single point on a slab in our DFT code, with a search for lower electronic states, 3 runs (54 to 59 atoms): 14 to 266 s each on 16 vCPUs (AMD EPYC, Intel Xeon).", "r²SCAN+rVV10 single point on a slab in our DFT code, with a search for lower electronic states, 2 runs (54 to 59 atoms): 105 to 203 s each on 16 vCPUs (AMD EPYC, Intel Xeon).", "optB88-vdW single point on a slab in our DFT code, with a search for lower electronic states, 2 runs (54 to 59 atoms): 19 to 46 s each on 16 vCPUs (AMD EPYC).", "RPBE single point on a slab in our DFT code, with a search for lower electronic states, 2 runs (54 to 59 atoms): 16 to 23 s each on 16 vCPUs (AMD EPYC).", "searches for saddles and their ends with a learned potential, and not DFT (59 atoms): 13 s on one shared H100.", "rev-vdW-DF2 force constants of an adsorbate by finite differences in our DFT code (59 atoms): 264 s on 16 vCPUs (AMD EPYC)."]}